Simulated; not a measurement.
{"formula": "MnAuBr4", "space_group": "P-1", "property": "orbital make-up of the electronic states", "method": {"name": "r²SCAN+U+rVV10 (U = 1.7 eV on Mn), with Löwdin's projections of the states", "program": "our DFT code", "known_error": "In our tests on eleven compounds of Cr to Ni, VASP's U, which acts on other orbitals than our DFT code's, gave the d states 1 to 9 points more of the valence edge, in one made the lowest empty state another band's, and moved the d states' centre up by up to 0.4 eV and the anion's p down by up to 0.6 in the five where those were compared, while another choice of orbitals often changes a share by 10 to 60% of itself."}, "notes": ["Our DFT code projects the states on free atoms' orbitals, made orthogonal by Löwdin's method, and our own script averages over energy, so counts and shares are approximate.", "A shell's centre is the mean energy of the middle 80% of its filled states, over all its element's atoms, and its marks are the means around their 10% and 90% points. Its count includes its share of the bonds, so a formally empty shell has one too.", "Energies are from the valence-band top, and states are counted down to −12 eV, or −17 for Br 4p. A shell may have gaps between its marks, so its centre is a mean and needn't be a level. Weight in a distant band can pull a mark far out, and the centre too.", "The U lowers the filled states of the shell that it acts on and raises the empty ones, so these figures depend on its size.", "The shares of the highest filled and the lowest empty state are means over any states that are degenerate with them. Those within 0.3 eV can differ, since a flatter band nearby can outweigh that state.", "The rest of the states lies in shells that aren't named, such as most elements' outer s, or in no orbital, as between the atoms. Most metals' empty p shells aren't projected on, so their neighbours' counts and shares take in part of that weight.", "These states are calculated without spin–orbit coupling, which would split Au 5d and Br 4p.", "The remaining notes are on the crystal's structure and ground state.", "r²SCAN+U+rVV10 can choose the wrong magnetic order, or give one to a crystal that really has none."], "caution": "The crystal's structure or ground state is in some doubt; see the notes after the results.", "structure": {"cell": {"a": 6.607, "b": 6.671, "c": 7.894, "alpha": 94.34, "beta": 92.13, "gamma": 103.59}, "sites": [["Mn", "2i", 0.2378, 0.0073, 0.3812], ["Au", "2i", 0.2519, 0.4938, 0.1367], ["Br", "2i", 0.0218, 0.7405, 0.1148], ["Br", "2i", 0.0337, 0.7742, 0.6023], ["Br", "2i", 0.458, 0.2309, 0.1521], ["Br", "2i", 0.4918, 0.2342, 0.6404]], "relaxed_in": "r²SCAN+U+rVV10 (U = 1.7 eV on Mn)", "starting_structure": "a calculated one from the Alexandria database"}, "values": {"filled_shells": {"Mn 3d": {"electrons_per_atom": 5.2, "centre_eV": -3.57, "lower_mark_eV": -4.5, "upper_mark_eV": -1.5}, "Au 5d": {"electrons_per_atom": 9.5, "centre_eV": -3.21, "lower_mark_eV": -5.1, "upper_mark_eV": -1.2}, "Br 4p": {"electrons_per_atom": 5.4, "centre_eV": -2.46, "lower_mark_eV": -4.9, "upper_mark_eV": -0.7}}, "shares_within_0.3_eV_of_the_valence_band_top_percent": {"Br 4p": 67, "Au 5d": 18, "Mn 3d": 11, "the rest": 5}, "shares_within_0.3_eV_of_the_conduction_band_bottom_percent": {"Br 4p": 59, "Au 5d": 31, "Mn 3d": 3, "the rest": 6}, "shares_of_the_highest_filled_state_percent": {"Br 4p": 71, "Au 5d": 15, "Mn 3d": 10, "the rest": 3}, "shares_of_the_lowest_empty_state_percent": {"Br 4p": 56, "Au 5d": 35, "the rest": 9}}, "ground_state": {"method": "r²SCAN+U+rVV10", "program": "our DFT code", "energy_above_hull_meV_per_atom": 79, "magnetic_order": "antiferromagnetic"}, "notes_on_the_results": {"notes": ["The remaining notes are on the crystal's structure and ground state.", "The crystal's relaxation began in space group C2/c with 12 atoms in the primitive cell, and didn't keep that symmetry.", "The electrons with a U may settle in several states, and this is the lowest that a search found in this cell.", "The crystal has moments on Au, which has no U, and in our tests on such compounds the gap in r²SCAN+U+rVV10 was typically a third of HSE06's."]}, "run_times": {"this_property": ["Our DFT code, r²SCAN+U+rVV10 single point with density of states (24 atoms, 48 k-points, 294-point k-mesh for the density of states, spin-polarised): 3.9 min on 16 vCPUs (Intel Xeon)."]}}